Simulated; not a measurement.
{"formula": "Ce6CrSi2S14", "space_group": "P1", "property": "Bader charges", "method": {"name": "r²SCAN, with Bader's analysis of the density", "program": "our DFT code", "known_error": "In our tests on over 100 crystals, our DFT code's and VASP's mean charges of an element differed by 0.01 e in the median, and by about 0.3 e at most, in perchlorates, where our DFT code's match a calculation with all the electrons."}, "notes": ["Sites are numbered by element in the order of the structure's list, and are given only where an element's atoms differ by 0.05 e or more.", "A Bader charge is not an oxidation state: in a salt it's usually smaller, and in an alloy it also counts how the atoms share the space.", "Our own script averages the atoms' charges, and gives any maximum of the density on a bond between two like atoms of a non-metal or metalloid to those atoms.", "The remaining notes are on the crystal's structure and ground state.", "r²SCAN leaves the 4f electron of trivalent Ce at the Fermi level, which can make an insulator a metal. A partly filled 4f shell has several states in r²SCAN, and a calculation can end in one that is up to 0.1 eV per atom above the lowest.", "Beside the open 4f shell of trivalent Ce, Eu or Yb, the gap in r²SCAN usually opens at the 4f levels, and was 4 to 8 times too narrow in our tests on five oxides.", "r²SCAN can choose the wrong magnetic order, or give one to a crystal that really has none."], "caution": "Some of these results are doubtful; see the notes after them.", "structure": {"cell": {"a": 5.757, "b": 10.175, "c": 10.282, "alpha": 119.43, "beta": 90.31, "gamma": 90.04}, "sites": [["Ce", "1a", 0, 0, 0], ["Ce", "1a", 0.0007, 0.5222, 0.1062], ["Ce", "1a", 0.0035, 0.4084, 0.5124], ["Ce", "1a", 0.5038, 0.876, 0.2346], ["Ce", "1a", 0.5061, 0.2876, 0.7477], ["Ce", "1a", 0.5084, 0.7658, 0.6432], ["Cr", "1a", 0.2387, 0.643, 0.8723], ["Si", "1a", 0.0933, 0.9753, 0.5419], ["Si", "1a", 0.5854, 0.3122, 0.2059], ["S", "1a", 0.0071, 0.7224, 0.7185], ["S", "1a", 0.009, 0.4084, 0.793], ["S", "1a", 0.2213, 0.3098, 0.2044], ["S", "1a", 0.231, 0.7552, 0.402], ["S", "1a", 0.2315, 0.1195, 0.4653], ["S", "1a", 0.233, 0.0531, 0.7602], ["S", "1a", 0.4696, 0.5614, 0.0256], ["S", "1a", 0.4696, 0.8782, 0.9576], ["S", "1a", 0.4858, 0.4778, 0.6196], ["S", "1a", 0.7241, 0.2354, 0.9879], ["S", "1a", 0.7253, 0.1657, 0.2795], ["S", "1a", 0.7261, 0.5322, 0.3468], ["S", "1a", 0.7288, 0.9776, 0.5439], ["S", "1a", 0.9912, 0.8109, 0.1282]], "relaxed_in": "r²SCAN", "starting_structure": "a guess, made by putting other elements into another crystal's structure, and relaxing or resizing it with learned potentials"}, "values": {"mean_charges_e": null}, "ground_state": {"method": "r²SCAN", "program": "our DFT code", "energy_above_hull_meV_per_atom": 0, "magnetic_order": "ferromagnetic", "kind_of_order_is_decided_in_this_method": false}, "notes_on_the_results": {"notes": ["A run for this analysis departs from the ground state's: a moment differs by 6.61 μB. So one of the two isn't converged, or they are in different states. For that reason its figures, which follow, don't count as the crystal's values.", "Bader charges, in e, as each element's mean: Ce +1.91, Cr +1.21, Si +2.72 and S −1.29.", "Where an element's atoms differ, their charges by site are: S1 −1.22, S2 −1.22, S3 −1.38, S4 −1.33, S5 −1.33, S6 −1.34, S7 −1.22, S8 −1.22, S9 −1.23, S10 −1.34, S11 −1.34, S12 −1.34, S13 −1.39 and S14 −1.23.", "The atoms' regions have mean volumes, in Å³, of: Ce 20.0, Cr 11.2, Si 5.4 and S 27.3.", "The remaining notes are on the crystal's structure and ground state.", "The crystal's relaxation began in space group P3 with 23 atoms in the primitive cell, and didn't keep that symmetry.", "The magnetic order is undecided, since an order that lay near or below parallel spins in rougher runs has no final run on this structure."]}, "run_times": {"this_property": ["Our DFT code, r²SCAN single point with Bader charges, with its SCF unconverged (23 atoms, 288 k-points, spin-polarised): 38 min on 16 vCPUs (Intel Xeon).", "Our DFT code, r²SCAN single point with Bader charges (23 atoms, 288 k-points, spin-polarised): 2.0 h on 32 vCPUs (Intel Xeon).", "Together these used 74 vCPU-hours."]}}